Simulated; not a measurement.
{"formula": "La2PtTe", "space_group": "R-3m", "property": "orbital make-up of the electronic states", "method": {"name": "r²SCAN+rVV10, with Löwdin's projections of the states", "program": "our DFT code", "known_error": "In our tests on 61 crystals, our DFT code and VASP agreed within 0.05 eV on a centre and 1 point on a share nine times in ten, but another choice of orbitals often changes a share by 10 to 60% of itself, and typically moves a centre by 0.1 eV, or by 0.3 for an early metal's d and 0.7 for a metal's p."}, "notes": ["Our DFT code projects the states on free atoms' orbitals, made orthogonal by Löwdin's method, and our own script averages over energy, so counts and shares are approximate.", "A shell's centre is the mean energy of the middle 80% of its filled states, over all its element's atoms, and its marks are the means around their 10% and 90% points. Its count includes its share of the bonds, so a formally empty shell has one too.", "Energies are from the Fermi level, and states are counted down to −12 eV, or −17 for La 5d, Te 5s and Te 5p. A shell may have gaps between its marks, so its centre is a mean and needn't be a level. Weight in a distant band can pull a mark far out, and the centre too.", "Densities of states are of both spins, and are converged to about 5%, except beside narrow peaks and in dips. Those at the Fermi level are averaged over about 0.1 eV, so beside a steep edge they take in its tail.", "The rest of the states lies in shells that aren't named, such as most elements' outer s, or in no orbital, as between the atoms. Most metals' empty p shells aren't projected on, so their neighbours' counts and shares take in part of that weight.", "The d shell of La is wide enough to take in part of the neighbours' states, so its weight in the filled states and at the Fermi level can be too high.", "The f shell of La is empty in the free atom, so its count is mixed in from other states, and its weight in the filled states and at the Fermi level depends much on the projection.", "These states are calculated without spin–orbit coupling, which would split Pt 5d and Te 5p."], "values": {"filled_shells": {"La 5d": {"electrons_per_atom": 2.0, "centre_eV": -2.75, "lower_mark_eV": -5.4, "upper_mark_eV": -0.3}, "La 4f": {"electrons_per_atom": 0.2, "centre_eV": -2.51, "lower_mark_eV": -3.9, "upper_mark_eV": -0.2}, "Pt 5d": {"electrons_per_atom": 8.9, "centre_eV": -3.7, "lower_mark_eV": -4.2, "upper_mark_eV": -3.2}, "Te 5s": {"electrons_per_atom": 1.6, "centre_eV": -11.5, "lower_mark_eV": -11.7, "upper_mark_eV": -11.1}, "Te 5p": {"electrons_per_atom": 4.5, "centre_eV": -3.14, "lower_mark_eV": -4.3, "upper_mark_eV": -2.1}}, "states_at_the_fermi_level_per_eV_per_atom": 0.41, "mean_states_per_eV_per_atom_in_ranges_from_the_fermi_level": {"−1.5 to 0 eV": 0.33, "−0.3 to 0 eV": 0.69, "0 to 0.3 eV": 0.61, "0 to 1.5 eV": 0.83}, "shares_at_the_fermi_level_percent": {"La 5d": 64, "La 4f": 8, "Te 5p": 5, "Pt 5d": 2, "Te 5s": 1, "the rest": 21}, "states_at_the_fermi_level_per_eV_per_atom_of_its_element": {"La 5d": 0.52, "La 4f": 0.061, "Pt 5d": 0.033, "Te 5s": 0.01, "Te 5p": 0.078}}, "structure": {"cell": {"a": 4.289, "c": 23.168}, "sites": [["La", "6c", 0, 0, 0.2619], ["Pt", "3a", 0, 0, 0], ["Te", "3b", 0, 0, 0.5]], "relaxed_in": "r²SCAN+rVV10", "starting_structure": "a calculated one from the Alexandria database"}, "ground_state": {"method": "r²SCAN+rVV10", "program": "our DFT code", "energy_above_hull_meV_per_atom": 34, "magnetic_order": "none"}, "notes_on_the_results": {"notes": ["Within 1.5 eV of the Fermi level the density of states, per eV and atom and averaged over about 0.1 eV, is highest (1.74) at +0.90 eV. It stays above half of that from +0.73 to +1.03 eV. Unaveraged, it is under 0.002, as in a gap or a very light band, from about −1.77 to −1.37 eV.", "The remaining notes are on the crystal's structure and ground state.", "Spin–orbit coupling takes the ground state's density of states at the Fermi level from 0.41 to 0.26 per eV per atom."]}, "run_times": {"this_property": ["Our DFT code, r²SCAN+rVV10 single point with density of states (4 atoms, 10×10×10 k-mesh, 18×18×18 k-mesh for the density of states): 22 s on 16 vCPUs (AMD EPYC)."]}}